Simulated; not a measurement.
{"formula": "KBS4O14", "space_group": "Cc", "property": "refractive index and optical absorption", "method": {"name": "r²SCAN by independent particles, moved to HSE06's gap, without excitons, local fields, phonons or spin–orbit coupling", "program": "dft", "known_error": "In our tests on 54 crystals with direct gaps over 1.2 eV, it missed the refractive index measured below the gap by 3% on average, while Abbe numbers were about a quarter too high, and absorption near the edge was often only half the measured."}, "notes": ["The onsets share the error of HSE06's gap. In our tests on 19 crystals other than halides to which it gave over 6 eV, HSE06 missed the measured gap, mostly an edge of absorption, by 0.65 eV on average, and was usually too narrow.", "The remaining notes are on the crystal's structure and ground state.", "The gap in r²SCAN is typically 20 to 30% too narrow, by our tests."], "structure": {"cell": {"a": 11.512, "b": 14.755, "c": 13.786, "beta": 94.48}, "sites": [["K", "4a", 0.0008, 0.0144, 0.0005], ["K", "4a", 0.0871, 0.4684, 0.577], ["B", "4a", 0.2594, 0.237, 0.8075], ["B", "4a", 0.3086, 0.2175, 0.295], ["S", "4a", 0.1491, 0.0799, 0.7625], ["S", "4a", 0.1815, 0.2168, 0.4501], ["S", "4a", 0.227, 0.4086, 0.8488], ["S", "4a", 0.2828, 0.1575, 0.1159], ["S", "4a", 0.3185, 0.3443, 0.1559], ["S", "4a", 0.3717, 0.3566, 0.7017], ["S", "4a", 0.3901, 0.0894, 0.8233], ["S", "4a", 0.4309, 0.2027, 0.4608], ["O", "4a", 0.053, 0.0411, 0.8059], ["O", "4a", 0.122, 0.133, 0.435], ["O", "4a", 0.133, 0.2876, 0.5032], ["O", "4a", 0.134, 0.4266, 0.7777], ["O", "4a", 0.1558, 0.1811, 0.7893], ["O", "4a", 0.1643, 0.0659, 0.6625], ["O", "4a", 0.1971, 0.1097, 0.0572], ["O", "4a", 0.2201, 0.2561, 0.3545], ["O", "4a", 0.2273, 0.4048, 0.1755], ["O", "4a", 0.2317, 0.3078, 0.8772], ["O", "4a", 0.2444, 0.4619, 0.9345], ["O", "4a", 0.2536, 0.2634, 0.0913], ["O", "4a", 0.2546, 0.1537, 0.2231], ["O", "4a", 0.2627, 0.0401, 0.8274], ["O", "4a", 0.2868, 0.2779, 0.7138], ["O", "4a", 0.3072, 0.1901, 0.5088], ["O", "4a", 0.3296, 0.4081, 0.6188], ["O", "4a", 0.3504, 0.4177, 0.799], ["O", "4a", 0.3582, 0.1863, 0.8542], ["O", "4a", 0.3657, 0.2927, 0.2471], ["O", "4a", 0.398, 0.1693, 0.3561], ["O", "4a", 0.4034, 0.1423, 0.1068], ["O", "4a", 0.4146, 0.3747, 0.1063], ["O", "4a", 0.4223, 0.0868, 0.7261], ["O", "4a", 0.4586, 0.2967, 0.4623], ["O", "4a", 0.4594, 0.0486, 0.9006], ["O", "4a", 0.4901, 0.3304, 0.7138], ["O", "4a", 0.5067, 0.1388, 0.5089]], "relaxed_in": "r²SCAN", "starting_structure": "a calculated one from the Materials Project"}, "values": {"refractive_index_at_long_wavelengths": 1.53, "electronic_permittivity": 2.34, "refractive_index_at_589_nm": 1.54, "refractive_index_at_589_nm_by_polarisation": {"along b": 1.53, "at 5° from c": 1.54, "nearly perpendicular to the bc plane": 1.55}, "birefringence_at_long_wavelengths": 0.014, "birefringence_at_589_nm": 0.015, "abbe_number": 80, "onset_of_direct_absorption_at_1_per_μm_eV": 8.45, "onset_above_band_gap_eV": 0.59, "onset_of_direct_absorption_at_10_per_μm_eV": 9.04, "direct_absorption_at_589_nm_per_μm": 0, "efficiency_of_an_ideal_solar_cell_0.5_μm_thick_by_direct_absorption_percent": 0.0}, "ground_state": {"method": "r²SCAN", "program": "dft", "energy_above_hull_meV_per_atom": 0, "magnetic_order": "none"}, "notes_on_the_results": {"notes": ["Every transition is moved up by 1.28 eV, which makes the least direct gap 7.88 eV, as in HSE06. That is also its band gap, to within 0.02 eV.", "The transition across r²SCAN's least direct gap, at Γ, is forbidden or nearly so: its Kane energy 2|p|²/m is under 0.01 eV. The first transition at that point whose mean Kane energy is 1 eV or more lies 1.24 eV higher.", "Direct absorption that is under 1 per μm, but can still matter in a thick piece, begins at the least direct gap of 7.88 eV.", "Some polarisation reaches 1 per μm at 8.39 eV, and at 8.55 eV all of them do, a spread of 0.16 eV. The first polarisation lies along b and the last nearly perpendicular to the ab plane, 90° apart.", "Up to 15 eV, the mean ε₂, smoothed by 0.1 eV, has peaks of 2.8 at 10.2 eV and 3.1 at 11.7 eV."]}, "run_times": {"this_property": ["HSE06 single point with band energies (80 atoms, 4 k-points, bands at 3 k-points): 94 s on 32 vCPUs (Intel Xeon).", "r²SCAN single point with independent-particle optics (80 atoms, 18 k-points, 519 bands, k·p interpolation between the k-points): 5.6 min on 16 vCPUs (Intel Xeon).", "r²SCAN single point with independent-particle optics (80 atoms, 18 k-points, 1 k-point for the optics, 181 empty bands): 2.4 min on 16 vCPUs (Intel Xeon).", "Together these used 3.0 vCPU-hours."]}}